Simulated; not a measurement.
{"formula": "YCuSeS", "space_group": "P3m1", "property": "second-order optical susceptibility", "method": {"name": "r²SCAN perturbation theory to third order, for the electrons at low frequency with the ions held", "program": "The DFT code, with our own scripts for the figures over directions", "known_error": "In our tests on CdTe, ZnGeP₂, GaAs and ZnO, whose gaps in r²SCAN are under 1.5 eV, the largest entries were 1.2, 1.2, 1.35 and 3.2 times those measured with infrared light (ZnO's by Zu et al., arXiv:2304.14532), and a smaller entry was far rougher."}, "notes": ["The response has local fields but no excitons, and keeps r²SCAN's own gap, which is about 1.5 eV on its k-mesh, though a mesh can miss the band edges.", "d is half of χ⁽²⁾, in Voigt's notation with x along a and z along c. Symmetry, and Kleinman's at low frequency, gives the entries that aren't listed, and all change sign in the inverted crystal.", "A powder's d is Kurtz and Perry's root mean square over orientations, which ignores phase matching. The largest d is a size, without its sign.", "Copper's filled 3d levels lie too high in r²SCAN, which often makes the gap far too narrow, so the electrons' response may be several times too large.", "The remaining notes are on the crystal's structure and ground state.", "r²SCAN puts Cu's and Ag's filled d levels too high, so such a compound's gap is typically 0.6 to 1.1 eV too narrow, and can close."], "values": {"powder_d_pm_per_V": 24.0, "largest_d_with_pump_and_harmonic_polarised_alike_pm_per_V": 54.0, "light_polarised_for_that_d": "along c", "d_pm_per_V": {"d33": -54.0, "d31": 16.7, "d22": -3.15}, "refractive_indices_for_light_polarised": {"across c": 2.865, "along c": 2.804}, "miller_ratio_pm_per_V": 0.067}, "structure": {"cell": {"a": 4.033, "c": 6.194}, "sites": [["Y", "1a", 0, 0, 0], ["Cu", "1b", "1/3", "2/3", 0.413], ["Se", "1c", "2/3", "1/3", 0.2867], ["S", "1b", "1/3", "2/3", 0.7812]], "relaxed_in": "r²SCAN", "starting_structure": "a calculated one, made by putting other elements into a structure from the Materials Project or the Crystallography Open Database and relaxing it with the learned potential PET-OMat"}, "ground_state": {"method": "r²SCAN", "program": "dft", "energy_above_hull_meV_per_atom": 3, "magnetic_order": "none"}, "notes_on_the_results": {"notes": ["Miller's ratio is the powder's d over the cube of the mean linear susceptibility. The run bounds its own numerical error at 0.01 pm/V in an entry of d."]}, "run_times": {"this_property": ["r²SCAN DFPT Raman tensors and χ⁽²⁾ with their ground state (4 atoms, 144 k-points, 1,152-point k-mesh for the density and further k-points of its own for the field's response): 3.0 min on 16 vCPUs (Intel Xeon)."]}}